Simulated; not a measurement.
{"formula": "Ag2TeBr6", "space_group": "R-3", "property": "refractive index and optical absorption", "method": {"name": "r²SCAN with spin–orbit coupling, by independent particles, with the shift that would give HSE06's gap without the coupling, and without excitons, local fields or phonons", "program": "dft", "known_error": "In our tests it missed 15 measured gaps of compounds of Tl, Pb or Bi by 0.4 eV on average, mostly too low, and eight refractive indices were 4% too high."}, "notes": ["Each transition is smeared by 0.1 eV, which limits how well an onset is placed.", "Local fields would lower the index and the absorption most for light polarised perpendicular to its layers. In our tests on four layered semiconductors, that index less the one within the layers was 0.2 to 0.6 too high, so a large birefringence may be half the real one, and a small one many times too small or of the wrong sign.", "The onsets share the error of HSE06's gap. In our tests on 80 compounds of Cu or Ag, HSE06 missed the measured gap by 0.35 eV on average, and was usually too narrow.", "The remaining notes are on the crystal's structure and ground state.", "r²SCAN+rVV10 puts Cu's and Ag's filled d levels too high, so such a compound's gap is typically 1 to 2 eV too narrow, and can close.", "With spin–orbit coupling a gap in r²SCAN+rVV10 is usually too narrow, so it needn't be nearer the real one than the gap without."], "structure": {"cell": {"a": 7.001, "c": 18.444}, "sites": [["Ag", "6c", 0, 0, 0.3205], ["Te", "3a", 0, 0, 0], ["Br", "18f", 0.0166, 0.3265, 0.0857]], "relaxed_in": "r²SCAN+rVV10", "starting_structure": "a calculated one, made by putting other elements into a structure from the Materials Project or the Crystallography Open Database and relaxing it with the learned potential PET-OMat"}, "values": {"refractive_index_at_long_wavelengths": 2.44, "electronic_permittivity": 5.93, "refractive_index_at_589_nm": 2.73, "refractive_index_at_589_nm_by_polarisation": {"across c": 2.77, "along c": 2.65}, "birefringence_at_long_wavelengths": 0.066, "birefringence_at_589_nm": 0.115, "abbe_number": null, "onset_of_direct_absorption_at_1_per_μm_eV": 2.69, "onset_above_band_gap_eV": 0.12, "onset_of_direct_absorption_at_10_per_μm_eV": 2.73, "direct_absorption_at_589_nm_per_μm": 0, "efficiency_of_an_ideal_solar_cell_0.5_μm_thick_by_direct_absorption_percent": 8.6}, "ground_state": {"method": "r²SCAN+rVV10", "program": "dft", "energy_above_hull_meV_per_atom": 3, "magnetic_order": "none"}, "notes_on_the_results": {"notes": ["Every transition is moved up by 0.73 eV, which without the coupling would make the least direct gap 2.93 eV, as in HSE06. The coupling narrows r²SCAN's least direct gap by 0.24 eV, to 1.96 eV, which the shift makes 2.69 eV. It narrows r²SCAN's band gap by 0.29 eV, and the same change turns the 2.86 eV in HSE06 into 2.57 eV.", "Up to 10 eV, the mean ε₂, smoothed by 0.1 eV, has 5 peaks, of which the lowest in energy and the most prominent are 5.5 at 2.9 eV, 8.5 at 3.4 eV, 6.6 at 5.2 eV and 4.6 at 8.0 eV.", "The mean index rises by 0.4593 from 656 to 486 nm, for an Abbe number of 3.8, which doesn't count, since the crystal absorbs at or near those wavelengths.", "Sunlight (AM1.5G) offers 5.4 mA/cm² above the band gap of 2.57 eV, of which a film 500 nm thick on a mirror, with no reflection at its front, absorbs 4.1 by direct transitions. With only the radiative loss of a perfect absorber with that gap, a film's efficiency would be 8.6%.", "Without the coupling, by the same functional and shift, absorption would reach 1 per μm at 2.93 eV, which is 0.07 eV above its band gap of 2.86 eV; the index at 589 nm would be 2.67; the Abbe number would be 5.7; a film's efficiency would be 5.3%."]}, "run_times": {"this_property": ["r²SCAN single point, 2 runs (9 atoms): 4 s (50 k-points) and 14 s (162 k-points) on 4 vCPUs.", "r²SCAN single point with band energies, 3 runs (9 atoms, 50 k-points): from 7 s (bands at 42 k-points) to 7 s (bands at 15 k-points) on 4 vCPUs (Intel Xeon 6975P-C), summing to 21 s.", "HSE06 single point with band energies (9 atoms, 50 k-points, bands at 5 k-points): 22 s on 16 vCPUs (AMD EPYC).", "r²SCAN+SOC single point with band energies (9 atoms, 50 k-points, with a search for the band edges over many further k-points): 6 s on 16 vCPUs (AMD EPYC).", "r²SCAN+SOC single point with independent-particle optics (9 atoms, 98 k-points, 2,646-point k-mesh for the optics, 190 bands): 6.8 min on 16 vCPUs (Intel Xeon).", "r²SCAN single point with independent-particle optics (9 atoms, 98 k-points, 2,646-point k-mesh for the optics, 95 bands): 29 s on 16 vCPUs (AMD EPYC).", "r²SCAN single point with independent-particle optics (9 atoms, 4×4×4 k-mesh, 95 bands, k·p interpolation between the k-points): 33 s on 4 vCPUs (Intel Xeon).", "Together these used 2.2 vCPU-hours."]}}